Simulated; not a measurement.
{"formula": "Y2MgVO6", "space_group": "P2_1/c", "property": "lattice thermal conductivity", "of": {"temperature_K": 300}, "method": {"name": "the phonons' Boltzmann equation with three-phonon, four-phonon and isotope scattering but none by spins, and wave-like tunnelling between branches, on forces from r²SCAN+U", "program": "The DFT code, phono3py 4.13 and FourPhonon 1.3, with our own scripts for the force constants", "known_error": "Our test against measurement left out runs that failed such a check."}, "notes": ["The crystal is taken as perfectly ordered, and any mixing of its elements on one kind of site, as in a solid solution, would usually lower the conductivity, and greatly if their masses differ widely.", "Wavevectors q are in the reciprocal axes of the conventional cell.", "The remaining notes are on the crystal's structure and ground state.", "r²SCAN+U can choose the wrong magnetic order, or give one to a crystal that really has none.", "A U can give moments to a compound with one d electron that really has none, as it does the metal SrVO₃, and VO₂, whose ions really pair."], "caution": "Some of these results are doubtful; see the notes after them.", "values": {"conductivity_W_per_m_K": null}, "structure": {"cell": {"a": 5.282, "b": 5.609, "c": 9.129, "beta": 124.96}, "sites": [["Y", "4e", 0.2265, 0.0688, 0.7482], ["Mg", "2a", 0, 0, 0], ["V", "2d", 0.5, 0, 0.5], ["O", "4e", 0.1455, 0.1906, 0.4463], ["O", "4e", 0.2529, 0.7036, 0.4398], ["O", "4e", 0.3708, 0.0366, 0.2623]], "relaxed_in": "r²SCAN+U (U = 1 eV on V)", "starting_structure": "a calculated one from the Alexandria database"}, "ground_state": {"method": "r²SCAN+U", "program": "dft", "energy_above_hull_meV_per_atom": 5, "magnetic_order": "antiferromagnetic"}, "notes_on_the_results": {"notes": ["The conductivity isn't settled, since the fitted force constants miss the cubic forces by 30.6%, where the limit is 25%. That is a failure of the fit, which in a magnet or a metal can come of the electrons changing their state as the atoms move.", "The solution itself came to 6.15 W/(m K), as a mean over directions. That and the figures below may be far off, and count as no values. The force constants were fitted to the forces in 36 randomly displaced supercells, with Born charges found by perturbation theory with PBEsol+U, on the crystal as relaxed in that, with a U of 2.4 eV on V.", "By direction, the solution came to 6.46 W/(m K) along a, 5.90 along b and 6.59 along c, and its principal values are 5.82, 5.90 and 6.72. The lowest lies 22° from the normal to b and c.", "The forces are those of the antiferromagnetic state that was calculated, at 0 K. Its spins or orbitals then have less symmetry than the crystal, so the fit averages the force constants over their domains, and misses the harmonic forces by 0.8%. Heat that the spins carry is left out, and so is their scattering of phonons. That scattering would lower the lattice's part, above all where the spins are disordered. In our test at 300 K, MnF₂, MnO and MnTe, and NiO and Fe₂O₃ with a U, came out at 0.7 to 1.4 times their measured conductivities, but Cr₂O₃ at 3.4 times.", "The heat capacity is 2.88 MJ/(m³ K). In displacements as large as classical thermal motion's, the cubic forces are 14% of the harmonic ones. The strongest bonds set that figure, which says little of a loosely held atom. Over all the modes, most of which carry little heat, the phonons' widths are on average 2.1% of their frequencies. Four-phonon collisions make 4% of the scattering of those that carry the heat.", "Half of the heat is carried by phonons below 68 cm⁻¹, and nine tenths below 222, in a spectrum that reaches 717. Half is carried by free paths of over 56 nm, in modes that hold 0.41% of the heat capacity. Half is carried by phonons that are faster than 3.7 km/s, and half by those that live longer than 10 ps. These medians follow whichever modes still carry the heat, so more scattering can raise them.", "By frequency, in steps of 50 cm⁻¹ from zero, the shares of the heat are 21, 55, 9, 4, 3, 1, 2 and 1%, with 4% above 400. By branch, counted from the lowest at each wavevector, the first 6 carry 23, 27, 28, 3, 1 and 1%, and the other 54 together 16%.", "These are the 8 modes with the largest shares of the heat on this mesh of 315 wavevectors, each with its number of equivalent wavevectors, its frequency, speed and lifetime, and their joint share: branch 3 at q = (1/9, 0, −1/5), ×2, 61 cm⁻¹, 7.3 km/s, 30 ps, 5.6%; branch 3 at q = (1/9, 0, 0), ×2, 58 cm⁻¹, 6.6 km/s, 27 ps, 4.4%; branch 3 at q = (0, 1/7, 0), ×2, 61 cm⁻¹, 6.9 km/s, 22 ps, 4.3%; branch 2 at q = (0, 1/7, 0), ×2, 39 cm⁻¹, 4.5 km/s, 35 ps, 3.0%; branch 2 at q = (1/9, 1/7, −1/5), ×4, 50 cm⁻¹, 4.0 km/s, 28 ps, 3.0%; branch 3 at q = (1/9, 1/7, 0), ×4, 86 cm⁻¹, 6.4 km/s, 10 ps, 2.7%; branch 3 at q = (1/9, 1/7, −1/5), ×4, 86 cm⁻¹, 6.8 km/s, 9.0 ps, 2.7%; branch 3 at q = (0, 1/7, 1/5), ×4, 93 cm⁻¹, 6.5 km/s, 9.2 ps, 2.6%. The modes nearest Γ also stand for the longer waves that the mesh misses, so their shares, and those of the lowest frequencies, depend on the mesh.", "It would be 4% higher without four-phonon scattering, the same with one isotope of each element, and the same by relaxation times, which treat every collision as resisting the flow. Tunnelling between modes gives 10% of it, or 0.59 W/(m K), which is left out of the shares of the heat above. Our own correction for the longest sound waves, which phono3py's mesh samples poorly, gives 18% of the conductivity. In grains of 100 nm, whose walls scatter every phonon, it is 4.06 W/(m K), or 66% as much. That includes 0.59 W/(m K) of tunnelling, which was calculated again with the walls' scattering added to the modes' widths. Of the heat in those grains, tunnelling aside, half is carried below 86 cm⁻¹ and nine tenths below 324, and the lowest three branches carry 66%. With tunnelling, the conductivity within such a grain is 4.13 W/(m K) along a, 3.80 along b and 4.37 along c. Tunnelling isn't calculated again for the mean values without four-phonon scattering and with one isotope of each element, but is held at 0.59 W/(m K).", "By the fitted force constants, the lowest optical mode at Γ is 100 cm⁻¹, with 71% of its kinetic energy on Y, 16% on O and 12% on V; and the lowest mode of the waves that double the cell, at q = (0, 0, 1/2), is 75 cm⁻¹, moving the atoms mostly along a, with 55% of its kinetic energy on Y, 25% on O and 15% on V. A mode can be low because its atoms are heavy, so these shares needn't show which atom is held most loosely.", "A separate calculation of its harmonic spectrum, by frozen waves, found no imaginary mode at its own wavevectors."]}, "run_times": {"this_property": ["Drawing of randomly displaced supercells: 3 s on 4 vCPUs (AMD EPYC).", "r²SCAN+U single point, 40 runs (spin-polarised): from 98 s (120 atoms, 2×2×2 k-mesh) to 29 min (200 atoms, 12 k-points) on 16 vCPUs (AMD EPYC), summing to 3.8 h.", "PBEsol+U single point, 3 runs (40 atoms, spin-polarised): from 18 s (24 k-points) to 74 s (96 k-points) on 16 vCPUs (AMD EPYC), summing to 1.9 min.", "PBEsol+U search for the lowest filling of the orbitals (40 atoms, 6 k-points, spin-polarised, light settings): 5.0 min on 4 vCPUs (AMD EPYC).", "PBEsol+U relaxation (40 atoms, 24 k-points, spin-polarised, 7 steps): 45 s on 16 vCPUs (AMD EPYC).", "PBEsol+U single point with band energies, 3 runs (40 atoms, 96 k-points, spin-polarised): from 58 s (bands at 10 k-points) to 2.0 min (bands at 82 k-points) on 16 vCPUs (AMD EPYC), summing to 4.4 min.", "PBEsol+U DFPT permittivity and Born charges with their ground state (40 atoms, 48 k-points, further k-points of its own for the field's response, spin-polarised): 4.1 min on 16 vCPUs (AMD EPYC).", "phono3py and FourPhonon, phonon Boltzmann transport with three-phonon scattering and randomly sampled four-phonon processes, after a fit of force constants to given forces (20 atoms, 315 three-phonon q-points): 7.0 min on 16 vCPUs (AMD EPYC).", "Together these used 66 vCPU-hours."]}}